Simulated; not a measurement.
{"formula": "Co5Ru", "space_group": "Amm2", "property": "Mössbauer parameters", "of": {"nucleus": "99Ru"}, "method": {"name": "r²SCAN", "program": "dft", "known_error": "In our tests its isomer shifts missed 11 measured ones by 0.06 mm/s on average, of a range of 1.9."}, "notes": ["The parameters are for atoms at rest. Velocities are for the γ ray of 89.4 keV. The coupling is eQVzz, for the excited level's tabulated quadrupole moment Q of +231 mb (Stone, IAEA, INDC(NDS)-0833, 2021).", "The hyperfine field rests on the calculated magnetic order, leaves out its orbital and dipolar parts, which can be as large, and isn't given as a value. In our tests on two oxides, with parallel spins, it was 0.9 and 2.9 times the measured one.", "The isomer shift is against Ru metal, from the density at the nucleus by a straight line that is fitted to the measured shifts of 11 sites. Four of those are complex ions, which we calculated in salts of our own choice. We haven't compared this nucleus's calculated couplings with measured ones.", "The gradients are those of the magnetic state, whose order, uneven filling of the orbitals or slight distortion can give a site a gradient or an asymmetry that the structure's symmetry forbids.", "The remaining notes are on the crystal's structure and ground state.", "r²SCAN puts the magnetic metals Cr, Fe and Co too low in energy beside many of their compounds, so one that has been made can seem unstable, most of all where that element is among its competing phases.", "r²SCAN can give a metal moments that are too large, or that the real one lacks, and can choose the wrong order."], "caution": "Some of these results are doubtful; see the notes after them.", "values": {"sites": {"Ru": {"isomer_shift_mm_per_s": 0.07, "quadrupole_coupling_mm_per_s": 0.43, "Vzz_1e21_V_per_m2": 5.55, "asymmetry": 0.21, "Vzz_axis": "along b (towards a neighbouring Ru)", "contact_hyperfine_field_T": null}}}, "structure": {"cell": {"a": 4.102, "b": 2.52, "c": 13.073}, "sites": [["Co", "2a", 0, 0, 0], ["Co", "2a", 0, 0, 0.3261], ["Co", "2a", 0, 0, 0.6616], ["Co", "2b", 0.5, 0, 0.1156], ["Co", "2b", 0.5, 0, 0.7723], ["Ru", "2b", 0.5, 0, 0.4436]], "relaxed_in": "r²SCAN", "starting_structure": "a calculated one from the Alexandria database"}, "ground_state": {"method": "r²SCAN", "program": "dft", "energy_above_hull_meV_per_atom": 125, "magnetic_order": "ferromagnetic"}, "notes_on_the_results": {"notes": ["At Ru, a coarser mesh of k-points changes the quadrupole coupling by 0.03 mm/s.", "At Ru the calculation gives a contact hyperfine field of −43.3 T, counted as positive along the crystal's net spin moment.", "By Löwdin's projections, Ru's d orbitals hold 7.44 electrons, and dxy + dx²−y² − (dxz + dyz)/2 − dz² is +0.22, with z along the axis of Vzz. These counts move charge from anions to cations, so they compare only between sites with like neighbours, and to about 0.03 electron. A positive imbalance makes Vzz more positive, but uneven p orbitals, which aren't counted, often outweigh it."]}, "run_times": {"this_property": ["r²SCAN single point with electric field gradients, 2 runs (6 atoms, spin-polarised): 2.1 min (2,880 k-points) and 3.1 min (5,880 k-points) on 16 vCPUs (Intel Xeon).", "r²SCAN single point (6 atoms, 1,280 k-points, spin-polarised): 4.4 min on 4 vCPUs (Intel Xeon).", "Together these used 1.7 vCPU-hours."]}}